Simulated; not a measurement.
{"formula": "NiPd6Pt2", "space_group": "C2/m", "property": "relaxed structure and formation energy", "method": {"name": "r²SCAN", "program": "dft", "known_error": "On magnetic metals in our tests, it missed measured formation enthalpies by 0.08 eV per atom and volumes by 2% on average. Its competing phases and elements may have used any of our builds. Put on one zero, their energies agreed within 0.13 meV per atom in nine of ten, but about one magnetic run in fifty ended in another state."}, "notes": ["A learned potential took the relaxation's first steps, and DFT finished it. No distortion of lower symmetry was looked for, except any that an order of spins or orbitals brings, so the crystal may be unstable against one.", "The values with spin–orbit coupling rest on a further run, with no atom moved and the spins started along c. All the others leave it out.", "The hull is built from a list of measured and predicted phases of these elements, in the same method. Most of those were relaxed by a learned potential and then loosely by DFT, which in a few left the potential's cell as it was.", "In our tests the cohesive energies of 22 transition metals missed by 0.4 eV per atom on average, and a compound carries its elements' errors in proportion.", "The states at the Fermi level are averaged over about 0.1 eV.", "A label such as Pd1 counts that element's sites, in the structure's order.", "The formation energy is relative to ferromagnetic fcc Ni, fcc Pd (ferromagnetic in r²SCAN, unlike the real metal; the moments lower that metal by about 10 meV per Pd atom) and fcc Pt.", "Our list of phases has no other structure of this formula, so none was compared.", "r²SCAN can give a metal moments that are too large, or that the real one lacks, and can choose the wrong order."], "values": {"formation_energy_eV_per_atom": -0.029, "energy_above_hull_meV_per_atom": 24, "cohesive_energy_eV_per_atom": 4.54, "band_gap_eV": 0.0, "states_at_fermi_level_per_eV_per_atom": 1.07, "unenhanced_sommerfeld_coefficient_mJ_per_K2_per_mol_of_atoms": 2.52, "density_g_per_cm3": 13.68, "volume_Å3_per_atom": 14.66, "magnetic_order": "ferromagnetic", "kind_of_order_is_decided_in_this_method": true, "net_moment_μB_per_formula_unit": 3.57, "formation_energy_with_spin_orbit_eV_per_atom": -0.029, "band_gap_with_spin_orbit_eV": 0.0, "states_at_fermi_level_with_spin_orbit_per_eV_per_atom": 1.12, "dimensions_of_bonding": 3, "is_polar": false, "nearest_neighbours_Å": {"Ni–Pd": 2.67, "Pd–Pt": 2.68}, "neighbours": {"Ni": "8 Pd (2 at 2.67, 4 at 2.71 and 2 at 2.73 Å) and 4 Pt at 2.74 Å [cuboctahedron]", "Pd1": "1 Ni at 2.67 Å, 4 Pt (2 at 2.71 and 2 at 2.81 Å) and 7 Pd at 2.72 to 2.80 Å [cuboctahedron]", "Pd2": "1 Ni at 2.73 Å, 8 Pd at 2.74 to 2.80 Å and 3 Pt (2 at 2.74 and 1 at 2.79 Å) [cuboctahedron]", "Pd3": "2 Pt at 2.68 and 2.70 Å, 2 Ni at 2.71 Å and 8 Pd at 2.72 to 2.82 Å [cuboctahedron]", "Pt": "9 Pd at 2.68 to 2.81 Å, 2 Ni at 2.74 Å and 1 Pt at 2.75 Å [cuboctahedron]"}, "shortest_distances_of_other_pairs_Å": {"Ni–Ni": 3.9}, "lowest_mixture_of_other_formulas": [{"formula": "NiPd2Pt2", "space_group": "I4/mmm", "share_of_atoms": 0.556, "formation_energy_eV_per_atom": -0.096, "structure_is_by_analogy": true}, {"formula": "Pd", "share_of_atoms": 0.444}], "energy_above_that_mixture_meV_per_atom": 24}, "structure": {"cell": {"a": 11.621, "b": 3.897, "c": 6.131, "beta": 108.1}, "sites": [["Ni", "2a", 0, 0, 0], ["Pd", "4i", 0.1097, 0, 0.6768], ["Pd", "4i", 0.2206, 0, 0.3317], ["Pd", "4i", 0.3375, 0, 0.9977], ["Pt", "4i", 0.446, 0, 0.6702]], "relaxed_in": "r²SCAN", "before_relaxation": {"source": "a calculated one from the Alexandria database", "space_group": "C2/m", "cell": {"a": 11.75, "b": 3.922, "c": 6.199, "beta": 108.24}, "sites": [["Ni", "2a", 0, 0, 0], ["Pd", "4i", 0.1103, 0, 0.6727], ["Pd", "4i", 0.2201, 0, 0.3305], ["Pd", "4i", 0.338, 0, 0.9986], ["Pt", "4i", 0.4457, 0, 0.6705]]}}, "run_times": {"relaxation_and_ground_state": ["The learned potential PET-OMat, first guess at the structure, which DFT may not use (9 atoms): 13 s on 4 vCPUs (AMD EPYC).", "r²SCAN single point, 2 runs (9 atoms): 16 s (72 k-points, spin-polarised) and 20 s (360 k-points, light settings) on 4 vCPUs (AMD EPYC).", "r²SCAN single point, 15 runs (spin-polarised): from 14 s (9 atoms, 360 k-points, light settings) to 2.9 min (36 atoms, 176 k-points) on 16 vCPUs (AMD EPYC), summing to 12 min.", "r²SCAN relaxation, 3 runs (spin-polarised): from 24 s (9 atoms, 288 k-points, 5 steps) to 88 s (36 atoms, 80 k-points, 4 steps) on 16 vCPUs (AMD EPYC), summing to 2.5 min.", "r²SCAN single point with band energies (9 atoms, 720 k-points, bands at 465 k-points, spin-polarised): 71 s on 16 vCPUs (AMD EPYC).", "r²SCAN single point with density of states (9 atoms, 196 k-points, 1,568-point k-mesh for the density of states, spin-polarised): 29 s on 16 vCPUs (AMD EPYC).", "r²SCAN+SOC single point with density of states (9 atoms, 196 k-points, 1,568-point k-mesh for the density of states): 96 s on 16 vCPUs (AMD EPYC).", "Together these used 4.8 vCPU-hours."]}}